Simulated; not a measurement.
{"formula": "Tl2InTiBr6", "space_group": "P-1", "property": "refractive index and optical absorption", "method": {"name": "r²SCAN+U+rVV10 by independent particles, moved to HSE06's gap, without excitons, local fields, phonons or spin–orbit coupling", "program": "dft", "known_error": "We have no test on magnets, and in our tests on 54 other crystals with direct gaps over 1.2 eV, it missed the refractive index measured below the gap by 3% on average."}, "notes": ["In a magnet one shift for all transitions is crude, and those within an ion's own shell, which colour many such crystals, are missing. If p, d or f levels of Tl form a band edge, spin–orbit coupling mixes them, which can brighten a weak or forbidden transition, though not one that parity forbids, and can shrink the spread between polarisations.", "HSE06 can hold up moments and open a false gap in a compound that is really a metal, as many with one d electron or a mixed valence are.", "The onsets share the error of HSE06's gap. In our tests on 44 magnetic insulators of 3d metals, HSE06 missed the measured gap, mostly an edge of absorption, by 0.7 eV on average, and was usually too wide.", "Coordinates of k are in the reciprocal axes of the conventional cell.", "The remaining notes are on the crystal's structure and ground state.", "In our tests on five chlorides and bromides, the gap in r²SCAN with a U was up to 1.5 eV too narrow.", "r²SCAN+U+rVV10 can choose the wrong magnetic order, or give one to a crystal that really has none.", "A U can give moments to a compound with one d electron that really has none, as it does the metal SrVO₃, and VO₂, whose ions really pair.", "With a U, an order of the d orbitals can distort a crystal far more than it really does."], "caution": "The crystal's structure or ground state is in some doubt; see the notes after the results.", "values": {"refractive_index_at_long_wavelengths": 2.19, "electronic_permittivity": 4.8, "refractive_index_at_589_nm": 2.38, "refractive_index_at_589_nm_by_polarisation": {"at 22° from b": 2.33, "at 51° from c": 2.4, "at 53° from a": 2.41}, "birefringence_at_long_wavelengths": 0.062, "birefringence_at_589_nm": 0.082, "abbe_number": null, "onset_of_direct_absorption_at_1_per_μm_eV": 2.35, "onset_above_band_gap_eV": 0.09, "onset_of_direct_absorption_at_10_per_μm_eV": 3.2, "direct_absorption_at_589_nm_per_μm": 0, "efficiency_of_an_ideal_solar_cell_0.5_μm_thick_by_direct_absorption_percent": 14.7}, "structure": {"cell": {"a": 7.273, "b": 7.328, "c": 7.385, "alpha": 68.14, "beta": 68.19, "gamma": 68.27}, "sites": [["Tl", "2i", 0.2564, 0.2467, 0.2578], ["In", "1a", 0, 0, 0], ["Ti", "1h", 0.5, 0.5, 0.5], ["Br", "2i", 0.1743, 0.371, 0.6849], ["Br", "2i", 0.3081, 0.8243, 0.6328], ["Br", "2i", 0.3727, 0.6925, 0.1768]], "relaxed_in": "r²SCAN+U+rVV10 (U = 1.4 eV on Ti)", "starting_structure": "a calculated one from the Alexandria database"}, "ground_state": {"method": "r²SCAN+U+rVV10", "program": "dft", "energy_above_hull_meV_per_atom": 33, "magnetic_order": "ferromagnetic", "kind_of_order_is_decided_in_this_method": false}, "notes_on_the_results": {"notes": ["Every transition is moved up by 0.73 eV, which makes the least direct gap 2.32 eV, as in HSE06. The band gap in HSE06 is 2.27 eV, and without phonons nothing is absorbed between the two.", "The transition across r²SCAN+U+rVV10's least direct gap, at the zone-boundary point k = (0, 0.5, 0), is weak: its Kane energy 2|p|²/m is 0.44 eV, as a mean over polarisations. The first transition at that point whose mean Kane energy is 1 eV or more lies 1.51 eV higher.", "Some polarisation reaches 1 per μm at 2.32 eV, and at 2.40 eV all of them do, a spread of 0.08 eV. The first polarisation lies at 23° from c and the last at 49° from c, 71° apart.", "Up to 9 eV, the mean ε₂, smoothed by 0.1 eV, has peaks of 1.3 at 2.6 eV, 3.5 at 4.5 eV and 7.4 at 6.7 eV.", "The mean index rises by 0.1482 from 656 to 486 nm, for an Abbe number of 9.3, which doesn't count, since the crystal absorbs at or near those wavelengths.", "Sunlight (AM1.5G) offers 9.5 mA/cm² above the band gap of 2.27 eV, of which a film 500 nm thick on a mirror, with no reflection at its front, absorbs 8.1 by direct transitions. With only the radiative loss of a perfect absorber with that gap, a film's efficiency would be 14.7%.", "The remaining notes are on the crystal's structure and ground state.", "The crystal's relaxation began in space group R3 with 10 atoms in the primitive cell, and didn't keep that symmetry.", "The magnetic order is undecided, since the lowest states are too close to rank with confidence. The spins lie 7.3 Å or more apart and hardly couple, so they would be paramagnetic at all but the lowest temperatures.", "The gap depends on the order: in r²SCAN+U+rVV10 and on the same k-points, another state, with opposed spins and no net moment, has a gap that is 0.18 eV wider."]}, "run_times": {"this_property": ["HSE06 single point with band energies (10 atoms, 3×3×3 k-mesh, bands at 10 k-points, spin-polarised): 96 s on 16 vCPUs (Intel Xeon).", "r²SCAN+U+rVV10 single point with independent-particle optics (10 atoms, 144 k-points, 72-point k-mesh for the optics, 109 bands, k·p interpolation between the k-points, spin-polarised): 56 s on 16 vCPUs (AMD EPYC).", "r²SCAN+U+rVV10 single point with independent-particle optics (10 atoms, 144 k-points, 1 k-point for the optics, 25 empty bands, spin-polarised): 93 s on 16 vCPUs (Intel Xeon).", "Together these used 65 vCPU-minutes."]}}